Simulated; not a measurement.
{"property": "core-level binding energies and their shifts (XPS)", "surface": "bare Mo(110)", "species": "W(CO)6 (hexacarbonyltungsten), adsorbed whole. Its W is bonded to 1 Mo of the surface; 3 of its C are each bonded to 3 Mo of the surface; 2 of its O are each bonded to 2 Mo of the surface; 1 of its O is bonded to 1 Mo of the surface.", "structure_from": "r²SCAN+rVV10 in our DFT code relaxed it, after a search with a learned potential. It's the lowest structure found in which the adsorbate stays whole, and its reactions, which may lead lower, weren't searched for. In that functional it lies at -5.32 eV from the clean slab and the free adsorbate.", "series": ["Core levels after adsorption of the metal carbonyls on bare Mo(110), changing the metal", "Core levels after adsorption of compounds of W on bare Mo(110), changing the ligands", "Core levels after adsorption of W(CO)6 on the close-packed faces of bare metals, changing the metal", "Core levels after adsorption of W(CO)6 on the metals, nitrides and oxides that meet in selective deposition, changing the surface"], "slab": "The slab was cut from the bulk crystal, with 4 atomic layers. The lowest 2 are held at the bulk's places. Here its cell has 64 Mo, W, 6 C and 6 O in all, on 1.12 nm², which makes 0.89 of the added species per nm².", "definition": "A binding energy is the energy that takes one electron out of that atom's core shell, with the other electrons relaxed and the nuclei held, as in the main line of an X-ray photoelectron spectrum (XPS). It counts from the Fermi level. For a shift from a gas, the clean face's work function is added. A shift is this line less the other, so that a positive one is a higher binding energy. Its initial-state part is the change in the depth of the shell's Kohn–Sham level without a hole, and its final-state part is the rest, which is negative where the hole is better screened. Satellites, multiplets and vibrations are left out.", "method": "Plane-wave PAW DFT in VASP 6.6.1, in r²SCAN, RPBE and PBEsol, all on that one structure, with a cutoff of 450 eV, real-space projectors, Gaussian smearing of 0.15 eV, a Γ-centred 3×3 mesh, and the Coulomb kernel cut off across the vacuum. The PAW files are Mo_sv, W_sv_GW, C and O. Each energy is the difference of two self-consistent total energies, with and without the hole (ΔSCF). The hole is spherical and has no spin, and the rest of the core is frozen. The runs have no spin. The electron goes to the Fermi level. Our own classical correction, for a charge and its mirror image with the calculated dipole, takes out the repulsion of the hole's periodic images. Charges are Bader's, from critic2, and count the hole's own. They're only a rough guide to a shift, since a hole makes its atom's basin swell, and the border between two atoms of one element moves easily. So a species' gain of Bader electrons overstates what the hole draws from the slab, most of all where its atom is bonded to the surface. A bond here is a distance within about 0.4 Å of the sum of two covalent radii.", "scale": "The calculation gives only differences, so each functional is made to match one measured line of each element, which no shift depends on: W 4f7/2 at 31.4 eV from the Fermi level in tungsten (as given by the X-Ray Data Booklet); O 1s at 539.9 eV in H2O gas (as given by Ozaki et al., 2016); C 1s at 290.84 eV in CH4 gas (as given by Wang and Chong, 2025); Mo 3d5/2 at 227.9 eV from the Fermi level in molybdenum (as given by the X-Ray Data Booklet).", "known_errors": "Our lab check was on faces of metals, clean and with atoms or small molecules. r²SCAN missed 19 measured shifts of the substrate's own top atoms by 0.07 eV on average, or 20% of their mean size (RPBE by 0.06 eV and PBEsol by 0.06 eV), and by 0.1 at most, and had the right sign in 15 of the 15 of 0.2 eV or more. It missed 34 binding energies by 0.20 eV on average, or 0.05% (RPBE by 0.26 eV and PBEsol by 0.27 eV), and by 0.7 at most. In a change of those from one species or surface to another it missed by 0.29 eV, or 23% of the changes' mean size. That met our own marks. It had no case like this one, with such a species on this sort of substrate, so these values' errors may be larger. A transition metal's own line in a compound is less sure: r²SCAN missed 6 measured shifts of Ti, Cr, Fe and Co between gases by 0.45 eV on average, or 18% (HSE06 by 0.30 eV). The scale of W is set in a metallic crystal, and carries over to other materials less well. On such scales r²SCAN's binding energies of gases were off from measurements by -0.1 to +0.1 eV for Sn, -1.2 to -0.3 eV for Ti, -1.1 to -0.3 eV for Cr, +0.3 to +0.4 eV for Fe and +0.2 to +0.9 eV for Co (at most 0.3%), and no other element was tested. A distance between such a line and another element's has that error too, and shifts between like compounds should be surer. On the molecules by which we chose the PAW files, r²SCAN's shifts differed on average from those of all-electron PySCF, whose whole core relaxes, by 0.07 eV for W (1%; 4 molecules; 0.03 eV in the final-state part alone), 0.03 eV for O (2%; 8 molecules; 0.05 eV in the final-state part alone), 0.05 eV for C (1%; 10 molecules; 0.03 eV in the final-state part alone) and 0.17 eV for Mo (3%; 4 molecules; 0.04 eV in the final-state part alone). In tests on Al, Cu or Ru, a line moved by 0.02 eV on average and 0.07 at most with the holes twice as far apart, at the same coverage (6 holes, in PBEsol); by 0.01 eV on average and 0.02 at most with a finer k-mesh (6 holes, in PBEsol); by 0.04 eV on average and 0.14 at most with a cutoff of 600 eV and exact projectors (6 holes, in r²SCAN). At the top of a tall species the holes' distance moved one by 0.11 eV. No thicker slab of a metal was tested. No shift of a surface species from a free molecule was checked against measurements, and such a one also has the error of the face's vacuum level. The lines are for this coverage, and include the field of the species in the other cells. In three PBEsol tests outside metals, a quarter of the coverage moved a line by 0.14 to 0.37 eV, or 14 to 27% of the species' change to the vacuum level. A line also depends on its structure: bonds 0.02 Å shorter moved one molecule's Hf 4f by 0.22 eV.", "doubts_on_the_structure": ["It counts as whole, but has 1 W–C bond stretched by over 18%, and so has gone part of the way to a reaction."], "not_calculated": "The lines of 1 further sort of atom in or beside the species.", "substrate": {"about": "Its own lines are of a hole in a supercell of 64 atoms of the bulk crystal, at the slab's calculated lattice. The scales' crystals have lattices of their own, so even a pure metal's line can differ a little from the one that sets its scale.", "binding_energy_eV": {"Mo 3d5/2": {"r²SCAN": 227.9, "RPBE": 227.9, "PBEsol": 227.9}}, "clean_face's_work_function_eV": {"r²SCAN": 4.63, "RPBE": 4.45, "PBEsol": 4.74}, "work_function_with_the_species_in_r²SCAN_eV": 5.02}, "lines": [{"line": "W 4f7/2", "atom": "W1", "which_is": "W in W(CO)6, bonded to 6 C, and to Mo of the surface", "atoms_like_it_with_itself": 1, "bond_lengths_ang": {"C": [2.01, 2.03, 2.03, 2.23, 2.3, 2.46], "surface Mo": [2.7]}, "height_over_the_clean_face's_outermost_heavy_atom_ang": 2.3, "binding_energy_eV": {"r²SCAN": 31.45, "RPBE": 31.47, "PBEsol": 31.44}, "in_r²SCAN": {"bader_charge_without_and_with_the_hole_e": [1.35, 0.98], "species'_gain_of_bader_electrons_with_the_hole": 1.0, "correction_for_the_hole's_images_already_included_eV": -0.01}}, {"line": "O 1s", "atom": "O2", "which_is": "O in W(CO)6, bonded to C, and to 2 Mo of the surface", "atoms_like_it_with_itself": 2, "bond_lengths_ang": {"C": [1.36], "surface Mo": [2.12, 2.37]}, "height_over_the_clean_face's_outermost_heavy_atom_ang": 1.8, "binding_energy_eV": {"r²SCAN": 531.13, "RPBE": 531.18, "PBEsol": 531.36}, "in_r²SCAN": {"bader_charge_without_and_with_the_hole_e": [-1.13, -0.76], "species'_gain_of_bader_electrons_with_the_hole": 0.81, "correction_for_the_hole's_images_already_included_eV": 0.0}}, {"line": "C 1s", "atom": "C3", "which_is": "C in W(CO)6, bonded to O and W, and to 3 Mo of the surface", "atoms_like_it_with_itself": 2, "bond_lengths_ang": {"O": [1.36], "W": [2.46], "surface Mo": [2.03, 2.21, 2.3]}, "height_over_the_clean_face's_outermost_heavy_atom_ang": 1.4, "binding_energy_eV": {"r²SCAN": 284.26, "RPBE": 284.34, "PBEsol": 284.56}, "in_r²SCAN": {"bader_charge_without_and_with_the_hole_e": [-0.23, -0.73], "species'_gain_of_bader_electrons_with_the_hole": 1.06, "range_of_the_like_atoms'_initial-state_shifts_from_this_one_eV": [0.0, 0.1], "correction_for_the_hole's_images_already_included_eV": 0.0}}, {"line": "C 1s", "atom": "C4", "which_is": "C in W(CO)6, bonded to O and W, and to 3 Mo of the surface", "atoms_like_it_with_itself": 1, "bond_lengths_ang": {"O": [1.26], "W": [2.23], "surface Mo": [2.08, 2.41, 2.6]}, "height_over_the_clean_face's_outermost_heavy_atom_ang": 1.7, "binding_energy_eV": {"r²SCAN": 284.9, "RPBE": 284.91, "PBEsol": 285.12}, "in_r²SCAN": {"bader_charge_without_and_with_the_hole_e": [0.15, -0.48], "species'_gain_of_bader_electrons_with_the_hole": 1.05, "correction_for_the_hole's_images_already_included_eV": 0.0}}, {"line": "O 1s", "atom": "O5", "which_is": "O in W(CO)6, bonded to C, and to Mo of the surface", "atoms_like_it_with_itself": 1, "bond_lengths_ang": {"C": [1.26], "surface Mo": [2.15]}, "height_over_the_clean_face's_outermost_heavy_atom_ang": 2.2, "binding_energy_eV": {"r²SCAN": 530.99, "RPBE": 531.02, "PBEsol": 531.16}, "in_r²SCAN": {"bader_charge_without_and_with_the_hole_e": [-1.18, -0.78], "species'_gain_of_bader_electrons_with_the_hole": 0.86, "correction_for_the_hole's_images_already_included_eV": 0.0}}, {"line": "O 1s", "atom": "O6", "which_is": "O in W(CO)6, bonded to C", "atoms_like_it_with_itself": 3, "bond_lengths_ang": {"C": [1.14]}, "height_over_the_clean_face's_outermost_heavy_atom_ang": 4.3, "doubt": "The hole draws much of an electron from the slab, although it lies over 4 Å above the surface. That state may be weak in a spectrum, whose main line would then lie higher.", "binding_energy_eV": {"r²SCAN": 532.63, "RPBE": 532.55, "PBEsol": 532.62}, "in_r²SCAN": {"bader_charge_without_and_with_the_hole_e": [-1.12, -0.72], "species'_gain_of_bader_electrons_with_the_hole": 0.86, "range_of_the_like_atoms'_initial-state_shifts_from_this_one_eV": [-0.06, 0.17], "correction_for_the_hole's_images_already_included_eV": -0.02}}, {"line": "C 1s", "atom": "C7", "which_is": "C in W(CO)6, bonded to O and W", "atoms_like_it_with_itself": 3, "bond_lengths_ang": {"O": [1.14], "W": [2.01]}, "height_over_the_clean_face's_outermost_heavy_atom_ang": 3.6, "binding_energy_eV": {"r²SCAN": 286.05, "RPBE": 285.85, "PBEsol": 286.06}, "in_r²SCAN": {"bader_charge_without_and_with_the_hole_e": [0.9, 0.24], "species'_gain_of_bader_electrons_with_the_hole": 0.93, "range_of_the_like_atoms'_initial-state_shifts_from_this_one_eV": [-0.09, 0.13], "correction_for_the_hole's_images_already_included_eV": 0.0}}, {"line": "Mo 3d5/2", "atom": "Mo8", "which_is": "surface Mo bonded to 10 Mo, and to 2 C and W of the species", "atoms_like_it_with_itself": 1, "bond_lengths_ang": {"Mo": "2.64 to 3.31", "species C": [2.21, 2.26], "species W": [2.7]}, "height_over_the_clean_face's_outermost_heavy_atom_ang": 0.1, "binding_energy_eV": {"r²SCAN": 227.91, "RPBE": 227.89, "PBEsol": 227.88}, "shifts": [{"from": "the substrate's own line", "eV": {"r²SCAN": 0.01, "RPBE": -0.01, "PBEsol": -0.02}, "initial-state_part_in_r²SCAN_eV": 0.07, "final-state_part_in_r²SCAN_eV": -0.06}], "in_r²SCAN": {"bader_charge_without_and_with_the_hole_e": [0.47, -0.01], "correction_for_the_hole's_images_already_included_eV": 0.0}}, {"line": "Mo 3d5/2", "atom": "Mo9", "which_is": "surface Mo bonded to 10 Mo, and to O and C of the species", "atoms_like_it_with_itself": 3, "bond_lengths_ang": {"Mo": "2.65 to 3.30", "species O": [2.12], "species C": [2.3]}, "height_over_the_clean_face's_outermost_heavy_atom_ang": 0.1, "binding_energy_eV": {"r²SCAN": 227.99, "RPBE": 227.96, "PBEsol": 227.96}, "shifts": [{"from": "the substrate's own line", "eV": {"r²SCAN": 0.1, "RPBE": 0.06, "PBEsol": 0.06}, "initial-state_part_in_r²SCAN_eV": 0.22, "final-state_part_in_r²SCAN_eV": -0.12}], "in_r²SCAN": {"bader_charge_without_and_with_the_hole_e": [0.32, -0.12], "range_of_the_like_atoms'_initial-state_shifts_from_this_one_eV": [-0.09, 0.0], "correction_for_the_hole's_images_already_included_eV": 0.0}}, {"line": "Mo 3d5/2", "atom": "Mo10", "which_is": "surface Mo bonded to 10 Mo, and to 2 C of the species", "atoms_like_it_with_itself": 1, "bond_lengths_ang": {"Mo": "2.65 to 3.35", "species C": [2.06, 2.6]}, "height_over_the_clean_face's_outermost_heavy_atom_ang": 0.0, "binding_energy_eV": {"r²SCAN": 227.59, "RPBE": 227.59, "PBEsol": 227.58}, "shifts": [{"from": "the substrate's own line", "eV": {"r²SCAN": -0.31, "RPBE": -0.31, "PBEsol": -0.32}, "initial-state_part_in_r²SCAN_eV": -0.24, "final-state_part_in_r²SCAN_eV": -0.07}], "in_r²SCAN": {"bader_charge_without_and_with_the_hole_e": [0.33, -0.14], "correction_for_the_hole's_images_already_included_eV": 0.0}}, {"line": "Mo 3d5/2", "atom": "Mo11", "which_is": "surface Mo bonded to 10 Mo, and to O of the species", "atoms_like_it_with_itself": 2, "bond_lengths_ang": {"Mo": "2.60 to 3.19", "species O": [2.37]}, "height_over_the_clean_face's_outermost_heavy_atom_ang": 0.2, "binding_energy_eV": {"r²SCAN": 227.8, "RPBE": 227.77, "PBEsol": 227.79}, "shifts": [{"from": "the substrate's own line", "eV": {"r²SCAN": -0.1, "RPBE": -0.12, "PBEsol": -0.11}, "initial-state_part_in_r²SCAN_eV": 0.06, "final-state_part_in_r²SCAN_eV": -0.16}], "in_r²SCAN": {"bader_charge_without_and_with_the_hole_e": [0.17, -0.24], "range_of_the_like_atoms'_initial-state_shifts_from_this_one_eV": [0.0, 0.05], "correction_for_the_hole's_images_already_included_eV": 0.0}}], "agreement_of_the_functionals": {"shifts_whose_sign_they_agree_on": 2, "shifts_whose_sign_they_disagree_on": 0, "other_shifts_within_0.1_eV_of_zero_in_one_or_more": 2, "their_mean_span": "0.02 eV, or 18% of the shifts' mean size"}, "clean_face's_top_atoms'_binding_energies_in_r²SCAN_eV": ["Mo bonded to 10 Mo, 0.0 Å deep: 227.71", "Mo bonded to 14 Mo, 2.1 Å deep: 228.03"], "structure": {"about": "In Å, with z along the outward normal. The atoms with lines are numbered, and the rest of the species and the slab's nearest atoms follow.", "cell_ang": [[10.891, 0.0, 0.0], [-3.63, 10.268, 0.0], [0.0, 0.0, 21.0]], "atoms": ["W1 0.00 0.00 0.00", "O2 1.34 -3.30 -0.54", "C3 0.92 -2.07 -0.94", "C4 0.42 2.10 -0.62", "O5 0.41 3.26 -0.12", "O6 -1.56 1.90 1.97", "C7 -0.99 1.20 1.26", "Mo8 -0.72 -1.34 -2.23", "Mo9 0.20 -3.83 -2.24", "Mo10 -1.45 1.40 -2.28", "Mo11 2.96 -3.87 -2.17", "C -0.63 -1.50 1.21", "O -1.00 -2.35 1.88", "C 1.75 0.11 1.02", "O 2.73 0.20 1.61", "C -2.08 -0.05 -0.96", "O -3.38 -0.11 -0.57", "Mo 2.13 -1.15 -2.28", "Mo 1.27 1.31 -2.34", "Mo -3.36 -1.36 -2.28", "Mo 0.21 3.94 -2.15", "Mo -4.28 1.26 -2.17", "Mo -2.47 3.84 -2.33", "Mo -2.45 -3.84 -2.34", "Mo -0.59 2.63 -4.49", "Mo 2.09 -5.10 -4.41", "Mo -1.56 -2.58 -4.48", "Mo -0.65 -5.14 -4.47", "Mo 1.16 -2.55 -4.45", "Mo 5.68 -3.82 -2.33", "Mo -2.44 0.00 -4.45", "Mo 3.88 -2.53 -4.42", "Mo 0.28 0.01 -4.46", "Mo -3.33 2.57 -4.43", "Mo -1.50 -6.43 -2.32", "Mo 4.79 -5.08 -4.43", "Mo 4.77 -1.28 -2.33", "Mo -4.24 -6.40 -2.36"]}, "run_times": ["the ground state of a slab in VASP, in PBEsol and then RPBE and then r²SCAN (77 atoms): 2,712 s on 16 vCPUs (Intel Xeon).", "a core hole of a slab in VASP, in PBEsol and then RPBE and then r²SCAN, 11 runs (77 atoms): 1,912 to 4,736 s each on 16 vCPUs (AMD EPYC, Intel Xeon)."]}